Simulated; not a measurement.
{"formula": "Hf3ZnAl3", "space_group": "C2/m", "property": "plasma frequency and Fermi velocity", "method": {"name": "r²SCAN", "program": "The DFT code and BoltzTraP2 26.3.1", "known_error": "In our tests on 28 metals, its plasma frequencies missed the measured ones by 13% in the median and were mostly too high, most of all in the magnets Fe and FeSn, at 1.7 and 2.6 times the measured."}, "notes": ["BoltzTraP2 interpolated the bands from 644 irreducible k-points. The sums over the Fermi surface are at 300 K, without spin–orbit coupling. The plasma frequency is Drude's, unscreened. All electrons are taken to have one mean free path λ, which isn't calculated. Correlations that make electrons heavier are left out."], "values": {"plasma_frequency_eV": 4.48, "rms_fermi_velocity_1e5_m_per_s": 5.54, "resistivity_times_mean_free_path_1e-16_ohm_m2": 14.1, "lowest_plasma_frequency_eV": 2.77, "highest_plasma_frequency_eV": 6.36, "resistivity_times_mean_free_path_along_best_axis_1e-16_ohm_m2": 7.43, "resistivity_times_mean_free_path_along_worst_axis_1e-16_ohm_m2": 32.1}, "structure": {"cell": {"a": 10.794, "b": 3.32, "c": 14.798, "beta": 107.41}, "sites": [["Hf", "4i", 0.0108, 0, 0.1313], ["Hf", "4i", 0.1333, 0, 0.4266], ["Hf", "4i", 0.2543, 0, 0.7293], ["Zn", "4i", 0.2922, 0, 0.1312], ["Al", "4i", 0.3621, 0, 0.9741], ["Al", "4i", 0.3981, 0, 0.4243], ["Al", "4i", 0.4818, 0, 0.2785]], "relaxed_in": "r²SCAN", "starting_structure": "a calculated one from the Alexandria database"}, "ground_state": {"method": "r²SCAN", "program": "dft", "energy_above_hull_meV_per_atom": 73, "magnetic_order": "none"}, "notes_on_the_results": {"notes": ["The plasma frequency is 6.36 eV along b, 3.49 at 9° from the normal to the bc plane and 2.77 at 9° from c, with a root mean square of 4.48. On their own k-mesh, these sums have 0.45 states per eV and atom at the Fermi level.", "The resistivity times λ is 7.43 × 10⁻¹⁶ Ω m² along b, 21.4 at 7° from the normal to the bc plane and 32.1 at 7° from c, with a harmonic mean of 14.1."]}, "run_times": {"this_property": ["r²SCAN single point with band energies, 5 runs (14 atoms, 216 k-points): from 24 s (bands at 644 k-points) to 56 s (bands at 264 k-points) on 16 vCPUs, summing to 3.1 min.", "BoltzTraP2, band interpolation and Boltzmann transport, 3 runs (14 atoms, 10 bands): from 4 s (112 irreducible k-points) to 5 s (644 irreducible k-points) on 4 vCPUs (Intel Xeon), summing to 13 s.", "Together these used 51 vCPU-minutes."]}}